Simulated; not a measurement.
{"formula": "Li8NpO6", "space_group": "R-3", "property": "relaxed structure and formation energy", "method": {"name": "r²SCAN+U (U = 1 eV on Np)", "program": "dft", "known_error": "On 18 oxides and halides of Np and Pu in our tests, each left out of the fit of its elements' energies, it missed measured formation enthalpies by 0.04 eV per atom on average, but, partly against estimated enthalpies, it put some halides 0.05 to 0.27 too low."}, "notes": ["The values with spin–orbit coupling rest on a further run, with no atom moved and the spins started along c. All the others leave it out.", "The hull is built from a list of measured and predicted phases of these elements, in the same method. Most of those were relaxed by a learned potential and then loosely by DFT, which in a few left the potential's cell as it was.", "The energies of the metals with a U, and of O₂, F₂ and Cl₂, each have a shift that is fitted to measured formation enthalpies.", "A label such as Li1 counts that element's sites, in the structure's order.", "The formation energy is relative to bcc Li, Np's fitted energy and O₂'s fitted energy.", "Our list of phases has no other structure of this formula, so none was compared.", "The moments on neptunium are the spins alone, without the orbital moment, which opposes the spin and is usually as large or larger. The real moments on neptunium, and their order, may be quite different, or they may vanish.", "Neptunium has no stable isotope, so this crystal is radioactive.", "The formation energy isn't corrected for spin–orbit coupling.", "In our tests on NpO₂ and PuO₂, the gap in r²SCAN+U was 0.9 to 1.4 eV too narrow (against the measured gaps in McCleskey et al., J. Appl. Phys. 113, 013515, 2013).", "r²SCAN+U can choose the wrong magnetic order, or give one to a crystal that really has none."], "caution": "Some of these results are doubtful; see the notes after them.", "structure": {"cell": {"a": 5.589, "c": 16.065}, "sites": [["Li", "6c", 0, 0, 0.3583], ["Li", "18f", 0.0236, 0.3778, 0.8757], ["Np", "3a", 0, 0, 0], ["O", "18f", 0.0062, 0.3567, 0.7525]], "relaxed_in": "r²SCAN+U (U = 1 eV on Np)", "before_relaxation": {"source": "a calculated one from the Open Quantum Materials Database", "space_group": "R-3", "cell": {"a": 5.579, "c": 15.978}, "sites": [["Li", "6c", 0, 0, 0.3461], ["Li", "18f", 0.0167, 0.3697, 0.8759], ["Np", "3a", 0, 0, 0], ["O", "18f", 0.0053, 0.3485, 0.7514]]}}, "values": {"formation_energy_eV_per_atom": -2.347, "energy_above_hull_meV_per_atom": 11, "band_gap_eV": 2.63, "gap_is_direct": false, "least_direct_gap_eV": 2.67, "density_g_per_cm3": 4.45, "volume_Å3_per_atom": 9.66, "magnetic_order": "ferromagnetic", "kind_of_order_is_decided_in_this_method": false, "net_moment_μB_per_formula_unit": 3.0, "band_gap_with_spin_orbit_eV": 2.57, "dimensions_of_bonding": 3, "is_polar": false, "nearest_neighbours_Å": {"Li–O": 1.88, "Np–O": 2.25}, "neighbours": {"Li1": "6 O (3 at 2.08 and 3 at 2.66 Å) and 3 Li at 2.47 Å [LiO₆ octahedron, uneven bonds, angles 80 to 100°]", "Li2": "4 O at 1.88 to 2.04 Å [LiO₄ tetrahedron, angles 99 to 123°]", "Np": "6 O at 2.25 Å [NpO₆ octahedron, angles 86 to 94°]", "O": "6 Li (5 at 1.88 to 2.08 and 1 at 2.66 Å) and 1 Np at 2.25 Å"}, "shortest_distances_of_other_pairs_Å": {"Li–Li": 2.32, "Li–Np": 2.86}, "lowest_mixture_of_other_formulas": [{"formula": "Li2O", "space_group": "Fm-3m", "share_of_atoms": 0.8, "formation_energy_eV_per_atom": -2.031, "structure_is_from": "the Materials Project"}, {"formula": "NpO2", "space_group": "Fm-3m", "share_of_atoms": 0.2, "formation_energy_eV_per_atom": -3.662, "structure_is_from": "the Materials Project"}], "energy_above_that_mixture_meV_per_atom": 11}, "notes_on_the_results": {"notes": ["DFT reaches this structure both by itself and after a learned potential has taken the relaxation's first steps. No distortion of lower symmetry was looked for, except any that an order of spins or orbitals brings, so the crystal may be unstable against one.", "The lowest orders that were compared lie within 1 meV per magnetic atom of each other, so in this method the crystal would order only below about 10 K, if at all, unless other pairs of spins couple more strongly.", "Through its 6 O, Li1 shares edges with 9 Li and 3 Np, and corners with 12 Li (Li–O–Li 119 to 164°). Through its 4 O, Li2 shares edges with 5 Li and 1 Np, and corners with 10 Li (Li–O–Li 96 to 164°) and 2 Np. Through its 6 O, Np shares edges with 12 Li, and corners with 12 Li.", "The relaxed crystal is itself among the listed phases, one from OQMD.", "The magnetic order is undecided, since the lowest states are too close to rank with confidence.", "Occupations of the f shells' natural orbitals, out of 1 for each spin, with U = 1 eV on Np: Np, majority 1.00 × 3, 0.14 × 2, 0.13, 0.00 and minority 0.11 × 2, 0.10, 0.04 × 2, 0.03, 0.00. These 5f orbitals are found without spin–orbit coupling, which would mix them, so the real states are combinations of them.", "The electrons with a U may settle in several states, and this is the lowest that a search found in this cell.", "The band gap is indirect, from the zone-boundary point k = (0, 0.5, 1) to a point near k = (0.61, −0.23, 0.54). Both edges of the gap belong to the majority spin. The least direct gap within one spin lies at the zone-boundary point k = (0, 0.5, 1). Here k is in the reciprocal axes of the conventional cell."]}, "run_times": {"relaxation_and_ground_state": ["The learned potential PET-OMat, first guess at the structure, which DFT may not use (15 atoms): 9 s on 4 vCPUs (Intel Xeon).", "r²SCAN+U single point, 17 runs: from 15 s (15 atoms, 50 k-points, spin-polarised, light settings) to 6.9 min (15 atoms, 4×4×4 k-mesh, spin-polarised) on 4 vCPUs (Intel Xeon), summing to 43 min.", "r²SCAN+U single point, 5 runs (spin-polarised): from 12 s (30 atoms, 32 k-points, light settings) to 48 s (30 atoms, 196 k-points) on 16 vCPUs (Intel Xeon), summing to 2.1 min.", "r²SCAN+U search for the lowest filling of the orbitals, 3 runs (15 atoms, 25 k-points, spin-polarised, light settings): 13 s to 5.1 min each on 4 vCPUs (Intel Xeon), summing to 8.9 min.", "r²SCAN+U relaxation, 2 runs (15 atoms, spin-polarised): 24 s (50 k-points, 6 steps) and 38 s (4×4×4 k-mesh, 7 steps) on 16 vCPUs (Intel Xeon).", "r²SCAN+U single point with band energies, 2 runs (15 atoms, 392 k-points, spin-polarised): 23 s (bands at 91 k-points) and 25 s (bands at 56 k-points) on 16 vCPUs.", "r²SCAN+U single point with band energies (15 atoms, 50 k-points, bands at 17 k-points, spin-polarised): 26 s on 4 vCPUs (Intel Xeon).", "r²SCAN+U+SOC single point with band energies (15 atoms, 50 k-points, bands at 17 k-points): 39 s on 16 vCPUs (AMD EPYC).", "Together these used 4.7 vCPU-hours."]}}